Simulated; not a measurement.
{"formula": "BaCaLa2Co", "space_group": "P4/mmm", "property": "magnetic ground state among collinear orders", "method": {"name": "r²SCAN", "program": "dft", "known_error": "On metals of V to Ni other than oxides and halides in our tests, it told rightly whether a magnet has a net moment or is an antiferromagnet in 82 of 96, made strong magnets' net moments 14% too large on average, and gave moments to 13 of 22 that have no magnetic order. Its competing phases and elements may have used any of our builds. Put on one zero, their energies agreed within 0.13 meV per atom in nine of ten, but about one magnetic run in fifty ended in another state."}, "notes": ["The moments are spins alone, and a site's is that within a sphere whose radius is about 0.4 of its atom's shortest bond.", "r²SCAN puts the magnetic metals Cr, Fe and Co too low in energy beside many of their compounds, so one that has been made can seem unstable, most of all where that element is among its competing phases.", "Plain r²SCAN's moments in the antiferromagnetic metals that we tested were about right where the measured ones are large, but 1 to 2 μB too high where those are about 2 μB or less. Plain r²SCAN also gives moments, small or large, to many metals that have no magnetic order."], "caution": "Some of these results are doubtful; see the notes after them.", "values": {"magnetic_order": "antiferromagnetic", "kind_of_order_is_decided_in_this_method": false, "net_moment_μB_per_formula_unit": 0.0, "site_moments_μB": {"Ca": [0.06, -0.06], "Co": [0.8, -0.8]}, "list_of_orders": [{"order": "the ground state's order (spins opposed in all of the Co–Co pairs at 5.46 Å)", "energy_meV_per_magnetic_atom": -1.2}, {"order": "no moments", "energy_meV_per_magnetic_atom": 0}]}, "structure": {"cell": {"a": 5.521, "c": 6.019}, "sites": [["Ba", "1a", 0, 0, 0], ["Ca", "1c", 0.5, 0.5, 0], ["La", "2e", 0, 0.5, 0.5], ["Co", "1d", 0.5, 0.5, 0.5]], "relaxed_in": "r²SCAN", "starting_structure": "a calculated one from the Alexandria database"}, "ground_state": {"method": "r²SCAN", "program": "dft", "energy_above_hull_meV_per_atom": 110}, "notes_on_the_results": {"notes": ["By their coarse meshes of k-points, the list's energies can be several meV off.", "The magnetic order is undecided, since the lowest states are too close to rank with confidence. The values are for one of them. Spins are opposed in all of the Co–Co pairs at 5.52 Å and in none at 6.02 Å. The spins form alternating (110) layers, 3.9 Å apart. Only some starts reach its moments, and DFT often gives such a metal moments that the real one lacks, so this one's may not be real.", "This is the lowest state found from nine collinear starts. The list's distances and energies, per Co, are from rougher runs with fewer k-points, on the structure relaxed from parallel spins. With the two compared states relaxed and with the full k-points, this state lies 3.1 meV per Co below the state without moments."]}}